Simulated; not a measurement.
{"formula": "CuMgRhF6", "space_group": "P4_2nm", "property": "phonon spectrum", "method": {"name": "harmonic phonons by finite displacements in r²SCAN", "program": "The DFT code for the forces and phonopy 4.13 for the interpolation, with our own scripts for the force constants and sums", "known_error": "In our tests of r²SCAN on insulators without moments, the highest optical frequency at Γ, without any longitudinal shift, was typically 1.3% from the measured one (91 crystals) and the entropy at 298 K 1.2% (62), with nine in ten within about 6 and 4%, but one soft polar mode was 30% too low."}, "notes": ["The force constants are from frozen waves at 6 distinct wavevectors, on a superlattice that is at least 9 Å across.", "The LO–TO splitting is from Born charges and ε∞ found by perturbation theory with r²SCAN.", "On a superlattice under 10 Å across the displacements may be off by 5% or more, since it has few of the long waves on which they rest.", "The sums over the modes are given whether or not the crystal survives to each temperature, and leave out anharmonicity and thermal expansion.", "An instability between the calculated wavevectors could be missed, as could a weak one to a uniform strain.", "The Debye temperature is that of a Debye spectrum with the same mean frequency, and can lie far from the usual one, which rests on the sound waves.", "The dispersion's lines are in the reciprocal axes of the conventional cell, and run from Γ up to the wave that doubles the primitive cell. A point with * is interpolated, which is least sure for the lowest branches, and can make a real mode imaginary. At ζ = 0 the longitudinal modes have their shift for that direction. On a superlattice under 10 Å across, a low mode with * can be off by half or more, as one was in our test of HfVGe.", "The remaining notes are on the crystal's structure and ground state.", "r²SCAN puts Cu's and Ag's filled d levels too high, so such a compound's gap is typically 1 to 2 eV too narrow, and can close."], "values": {"has_imaginary_modes": false, "highest_frequency_cm-1": 534, "optical_frequencies_at_gamma_cm-1": [58, 73, 73, 91, 91, 113, 141, 143, 143, 164, 164, 168, 182, 193, 203, 203, 204, 227, 227, 231, 235, 235, 236, 240, 261, 261, 273, 278, 278, 312, 316, 327, 327, 346, 346, 346, 348, 375, 414, 423, 423, 424, 432, 456, 456, 462, 471, 473, 473, 498, 528], "frequencies_at_zone_boundary_cm-1": {"Z": [38, 38, 43, 43, 87, 87, 100, 100, 107, 107, 139, 139, 163, 163, 173, 173, 200, 200, 206, 206, 227, 227, 234, 234, 236, 236, 262, 262, 269, 269, 274, 274, 306, 306, 330, 330, 346, 346, 350, 350, 411, 411, 424, 424, 430, 430, 456, 456, 472, 472, 473, 473, 525, 525], "M": [52, 52, 74, 74, 104, 104, 125, 125, 135, 135, 146, 146, 151, 151, 158, 158, 174, 174, 185, 185, 204, 204, 225, 225, 238, 238, 251, 251, 285, 285, 294, 294, 326, 326, 335, 335, 348, 348, 362, 362, 383, 383, 411, 411, 427, 427, 460, 460, 472, 472, 480, 480, 493, 493], "A": [55, 55, 86, 86, 100, 100, 123, 133, 136, 136, 139, 139, 154, 157, 159, 159, 165, 165, 190, 190, 199, 208, 218, 218, 233, 256, 256, 269, 272, 272, 298, 298, 309, 319, 337, 337, 344, 363, 363, 363, 371, 386, 411, 424, 428, 428, 460, 460, 470, 472, 478, 478, 490, 495], "X": [77, 77, 98, 98, 104, 104, 113, 113, 127, 127, 131, 131, 152, 152, 168, 168, 187, 187, 194, 194, 214, 214, 223, 223, 245, 245, 249, 249, 273, 273, 291, 291, 299, 299, 323, 323, 337, 337, 365, 365, 396, 396, 412, 412, 425, 425, 437, 437, 468, 468, 482, 482, 534, 534], "R": [81, 81, 93, 93, 106, 106, 106, 106, 128, 128, 139, 139, 158, 158, 165, 165, 186, 186, 195, 195, 210, 210, 220, 220, 244, 244, 255, 255, 268, 268, 286, 286, 306, 306, 321, 321, 338, 338, 365, 365, 399, 399, 414, 414, 424, 424, 431, 431, 469, 469, 481, 481, 534, 534]}, "dispersion_cm-1": {"(ζ, 0, 0)": {"ζ = 0": [0, 0, 0, 58, 73, 75, 91, 91, 113, 141, 143, 148, 164, 166, 168, 182, 193, 203, 203, 204, 227, 228, 231, 235, 235, 236, 240, 261, 262, 273, 278, 289, 312, 316, 327, 328, 346, 346, 347, 348, 375, 414, 423, 424, 428, 432, 456, 462, 466, 471, 473, 498, 502, 528], "ζ = 1/4*": [44, 62, 74, 77, 86, 92, 99, 103, 116, 131, 135, 138, 160, 163, 166, 176, 194, 197, 204, 209, 212, 220, 226, 229, 233, 243, 244, 257, 267, 271, 287, 290, 303, 307, 326, 327, 335, 340, 356, 364, 386, 400, 420, 420, 431, 435, 436, 443, 465, 472, 477, 494, 523, 526], "ζ = 1/2": [77, 77, 98, 98, 104, 104, 113, 113, 127, 127, 131, 131, 152, 152, 168, 168, 187, 187, 194, 194, 214, 214, 223, 223, 245, 245, 249, 249, 273, 273, 291, 291, 299, 299, 323, 323, 337, 337, 365, 365, 396, 396, 412, 412, 425, 425, 437, 437, 468, 468, 482, 482, 534, 534]}, "(ζ, ζ, 0)": {"ζ = 0": [0, 0, 0, 58, 73, 75, 91, 91, 113, 141, 143, 148, 164, 166, 168, 182, 193, 203, 203, 204, 227, 228, 231, 235, 235, 236, 240, 261, 262, 273, 278, 289, 312, 316, 327, 328, 346, 346, 347, 348, 375, 414, 423, 424, 428, 432, 456, 462, 466, 471, 473, 498, 502, 528], "ζ = 1/4*": [45, 62, 67, 92, 104, 107, 107, 117, 120, 125, 130, 143, 151, 162, 165, 174, 175, 193, 198, 204, 209, 217, 219, 233, 234, 239, 246, 263, 269, 276, 284, 292, 297, 315, 329, 331, 336, 346, 354, 367, 388, 399, 411, 423, 424, 428, 434, 458, 459, 475, 476, 488, 512, 530], "ζ = 1/2": [52, 52, 74, 74, 104, 104, 125, 125, 135, 135, 146, 146, 151, 151, 158, 158, 174, 174, 185, 185, 204, 204, 225, 225, 238, 238, 251, 251, 285, 285, 294, 294, 326, 326, 335, 335, 348, 348, 362, 362, 383, 383, 411, 411, 427, 427, 460, 460, 472, 472, 480, 480, 493, 493]}, "(0, 0, ζ)": {"ζ = 0": [0, 0, 0, 58, 73, 73, 91, 91, 113, 141, 143, 143, 164, 164, 168, 193, 199, 203, 203, 203, 227, 227, 231, 235, 235, 236, 240, 261, 261, 274, 278, 278, 313, 316, 327, 327, 346, 346, 346, 348, 409, 414, 423, 423, 424, 437, 456, 456, 471, 472, 473, 473, 521, 528], "ζ = 1/4*": [20, 20, 52, 60, 60, 68, 101, 101, 106, 136, 141, 141, 160, 163, 163, 191, 196, 203, 204, 204, 227, 227, 233, 234, 234, 239, 249, 261, 261, 276, 276, 276, 307, 313, 329, 329, 346, 346, 348, 349, 409, 413, 423, 423, 425, 435, 456, 456, 471, 472, 473, 473, 522, 527], "ζ = 1/2": [38, 38, 43, 43, 87, 87, 100, 100, 107, 107, 139, 139, 163, 163, 173, 173, 200, 200, 206, 206, 227, 227, 234, 234, 236, 236, 262, 262, 269, 269, 274, 274, 306, 306, 330, 330, 346, 346, 350, 350, 411, 411, 424, 424, 430, 430, 456, 456, 472, 472, 473, 473, 525, 525]}}, "density_of_states": {"bin_width_cm-1": 40, "percent_of_modes": [0, 5, 10, 11, 9, 12, 9, 7, 9, 6, 9, 8, 3, 2]}, "mean_frequency_cm-1": 271, "mean_frequency_by_element_cm-1": {"Cu": 148, "Mg": 314, "Rh": 236, "F": 290}, "debye_temperature_of_the_mean_frequency_K": 519, "widest_gap_cm-1": 0, "zero_point_energy_meV_per_atom": 50.3, "vibrational_free_energy_meV_per_atom": {"50 K": 50, "100 K": 48, "200 K": 36, "298 K": 16, "600 K": -87, "1000 K": -280}, "vibrational_entropy_J_per_K_mol_atoms": {"50 K": 1.7, "100 K": 6.3, "200 K": 16.1, "298 K": 24.0, "600 K": 39.9, "1000 K": 52.4}, "isochoric_heat_capacity_J_per_K_mol_atoms": {"50 K": 3.8, "100 K": 10.1, "200 K": 18.0, "298 K": 21.2, "600 K": 23.9, "1000 K": 24.6}, "isochoric_specific_heat_at_298_K_J_per_g_K": 0.627, "mean_on_site_force_constant_N_per_m": {"Cu": 101, "Mg": 155, "Rh": 484, "F": 112}, "rms_displacement_along_one_axis_at_298_K_Å": {"Cu": 0.105, "Mg": 0.089, "Rh": 0.076, "F": 0.113}, "rms_displacement_along_one_axis_at_0_K_Å": {"Cu": 0.048, "Mg": 0.052, "Rh": 0.034, "F": 0.064}, "rms_displacement_by_axis_at_298_K_Å": {"Cu": {"c": 0.09, "perpendicular to c": 0.111}, "Mg": {"c": 0.084, "perpendicular to c": 0.092}, "Rh": {"c": 0.073, "perpendicular to c": 0.078}, "F": {"c": 0.102, "perpendicular to c": 0.118}}}, "structure": {"cell": {"a": 4.743, "c": 9.465}, "sites": [["Cu", "2a", 0, 0, 0], ["Mg", "2a", 0, 0, 0.3308], ["Rh", "2a", 0, 0, 0.6656], ["F", "4c", 0.1903, 0.1903, 0.4995], ["F", "4c", 0.1988, 0.1988, 0.1718], ["F", "4c", 0.2032, 0.2032, 0.8253]], "relaxed_in": "r²SCAN", "starting_structure": "a calculated one from the Alexandria database"}, "ground_state": {"method": "r²SCAN", "program": "dft", "energy_above_hull_meV_per_atom": 109, "magnetic_order": "none"}, "notes_on_the_results": {"notes": ["The optical frequencies at Γ are without the shift of the longitudinal modes, which takes none above the highest.", "The zone's boundary is listed only where a wave doubles the cell. The softest mode there has 33% of its kinetic energy on F, 31% on Cu and 30% on Rh, and moves the atoms mostly perpendicular to c. Cu moves furthest.", "The spectrum has no gap wider than 6 cm⁻¹."]}, "run_times": {"this_property": ["r²SCAN single point (18 atoms, 288 k-points): 30 s on 4 vCPUs (AMD EPYC).", "r²SCAN single point, 73 runs: from 19 s (18 atoms, 288 k-points) to 72 s (36 atoms, 144 k-points) on 16 vCPUs (AMD EPYC), summing to 58 min.", "r²SCAN DFPT permittivity and Born charges with their ground state (18 atoms, 192 k-points, further k-points of its own for the field's response): 2.1 min on 16 vCPUs (Intel Xeon).", "phonopy, phonon spectrum and thermal properties from given force constants (18 atoms): 3 s on 4 vCPUs (AMD EPYC).", "phonopy, phonon density of states from given force constants (18 atoms): 2 s on 4 vCPUs (AMD EPYC).", "phonopy, phonon dispersion from given force constants (18 atoms): 2 s on 4 vCPUs (AMD EPYC).", "Together these used 16 vCPU-hours."]}}